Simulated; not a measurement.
{"formula": "AgF3", "space_group": "Pnma", "property": "lattice thermal conductivity", "of": {"temperature_K": 300}, "method": {"name": "the phonons' Boltzmann equation with three-phonon, four-phonon and isotope scattering but none by spins, and wave-like tunnelling between branches, on forces from r²SCAN", "program": "The DFT code, phono3py 4.13 and FourPhonon 1.3, with our own scripts for the force constants", "known_error": "In our test of r²SCAN near 300 K on 44 crystals that are bonded in three dimensions, it lay typically 13% above single crystals' measured values and 50% above polycrystals', and one in ten was off by a factor of 2. None of those was a metal or a magnet, or held hydrogen."}, "notes": ["The conductivity is a mean over directions, for the perfect lattice as it is at 0 K, whether or not that survives to this temperature.", "The force constants were fitted to the forces in 86 randomly displaced supercells, with Born charges found by perturbation theory with PBEsol+U, on the crystal as relaxed in that, with a U of 5 eV on Ag.", "The forces are those of the antiferromagnetic state that was calculated, at 0 K. Heat that the spins carry is left out, and so is their scattering of phonons. That scattering would lower the lattice's part, above all where the spins are disordered. In our test at 300 K, MnF₂, MnO and MnTe, and NiO and Fe₂O₃ with a U, came out at 0.7 to 1.4 times their measured conductivities, but Cr₂O₃ at 3.4 times.", "The strongest bonds set the cubic forces' share, which says little of a loosely held atom.", "The carriers' medians are weighted by the heat that each mode carries, and that of the free path needn't be the product of the other two. These medians follow whichever modes still carry the heat, so more scattering can raise them.", "Branches are counted from the lowest at each wavevector.", "The phonons' mesh has 405 wavevectors, and a listed mode's share of the heat is that of all its equivalent wavevectors together. The modes nearest Γ also stand for the longer waves that the mesh misses, so their shares, and those of the lowest frequencies, depend on the mesh. The four-phonon rates are sampled at random, so the lifetime and share of a mode that is scattered mostly that way can be far off.", "Tunnelling between branches is in the conductivity, and is left out of the shares of the heat and of the medians.", "An element's sites are numbered in the order in which the structure lists them.", "The heat capacity and the diffusivity too are the vibrations' alone.", "Wavevectors q are in the reciprocal axes of the conventional cell.", "The remaining notes are on the crystal's structure and ground state.", "r²SCAN can choose the wrong magnetic order, or give one to a crystal that really has none."], "caution": "The crystal's structure or ground state is in some doubt; see the notes after the results.", "values": {"conductivity_W_per_m_K": 4.2, "conductivity_by_axis_W_per_m_K": {"a": 4.6, "b": 4.0, "c": 3.9}, "isotopically_pure_conductivity_W_per_m_K": 4.2, "conductivity_in_100_nm_grains_W_per_m_K": 3.8, "conductivity_by_axis_within_one_100_nm_grain_W_per_m_K": {"a": 4.2, "b": 3.6, "c": 3.5}, "frequency_below_which_heat_is_carried_in_100_nm_grains_cm-1": {"50%": 88, "90%": 449}, "percent_of_heat_by_the_lowest_three_branches_in_100_nm_grains": 40, "lattice_thermal_diffusivity_mm2_per_s": 1.8, "isochoric_heat_capacity_MJ_per_m3_K": 2.34, "heat_carriers": {"median_free_path_nm": 4.9, "median_speed_km_per_s": 2.5, "median_lifetime_ps": 2.1, "percent_of_heat_capacity_that_carries_half_the_heat": 7.5}, "frequency_below_which_heat_is_carried_cm-1": {"50%": 76, "90%": 447}, "percent_of_heat_by_frequency_cm-1": {"0 to 50": 31, "50 to 100": 27, "100 to 150": 7, "150 to 200": 3, "200 to 250": 6, "250 to 300": 5, "300 to 350": 0, "350 to 400": 3, "400 to 450": 9, "450 to 500": 7, "over 500": 2}, "percent_of_heat_by_branch": {"1": 22, "2": 15, "3": 8, "4": 4, "5": 5, "6": 2, "7 to 48": 44}, "modes_that_carry_the_most_heat": [{"branch": 2, "at": "q = (0, 1/5, 0)", "equivalent_wavevectors": 2, "frequency_cm-1": 13, "speed_km_per_s": 1.6, "lifetime_ps": 95, "percent_of_heat": 1.2}, {"branch": 1, "at": "q = (0, 0, 1/9)", "equivalent_wavevectors": 2, "frequency_cm-1": 10, "speed_km_per_s": 1.4, "lifetime_ps": 160, "percent_of_heat": 1.2}, {"branch": 1, "at": "q = (2/9, 1/5, 1/9)", "equivalent_wavevectors": 8, "frequency_cm-1": 32, "speed_km_per_s": 3.2, "lifetime_ps": 9.6, "percent_of_heat": 1.1}, {"branch": 1, "at": "q = (1/9, 0, 1/9)", "equivalent_wavevectors": 4, "frequency_cm-1": 13, "speed_km_per_s": 1.6, "lifetime_ps": 58, "percent_of_heat": 0.9}, {"branch": 2, "at": "q = (1/9, 0, 1/9)", "equivalent_wavevectors": 4, "frequency_cm-1": 13, "speed_km_per_s": 1.6, "lifetime_ps": 52, "percent_of_heat": 0.9}, {"branch": 1, "at": "q = (1/9, 1/5, 1/9)", "equivalent_wavevectors": 8, "frequency_cm-1": 18, "speed_km_per_s": 1.5, "lifetime_ps": 28, "percent_of_heat": 0.9}, {"branch": 1, "at": "q = (1/9, 1/5, 2/9)", "equivalent_wavevectors": 8, "frequency_cm-1": 29, "speed_km_per_s": 2.9, "lifetime_ps": 8.3, "percent_of_heat": 0.8}, {"branch": 1, "at": "q = (0, 1/5, 0)", "equivalent_wavevectors": 2, "frequency_cm-1": 12, "speed_km_per_s": 1.5, "lifetime_ps": 60, "percent_of_heat": 0.7}], "heat_capacity_weighted_anharmonic_linewidth_percent_of_frequency": 3.6, "cubic_forces_at_classical_thermal_displacements_percent_of_harmonic": 24, "four_phonon_percent_of_heat_carrying_phonons_scattering": 18, "tunnelling_percent_of_conductivity": 11}, "structure": {"cell": {"a": 5.692, "b": 7.921, "c": 5.509}, "sites": [["Ag", "4a", 0, 0, 0], ["F", "4c", 0.0149, 0.25, 0.0894], ["F", "8d", 0.2076, 0.0446, 0.7047]], "relaxed_in": "r²SCAN", "starting_structure": "a calculated one from the Alexandria database"}, "ground_state": {"method": "r²SCAN", "program": "dft", "energy_above_hull_meV_per_atom": 0, "magnetic_order": "antiferromagnetic"}, "notes_on_the_results": {"notes": ["The conductivity would be 26% higher without four-phonon scattering, and 10% lower in the relaxation-time approximation.", "Our own correction for the longest sound waves, which phono3py's mesh samples poorly, gives 4% of the conductivity.", "The grains' walls are taken to scatter every phonon. The conductivity in grains includes 0.45 W/(m K) of tunnelling, which was calculated again with the walls' scattering added to the modes' widths. The values by axis within one grain include tunnelling.", "Tunnelling isn't calculated again for the mean values without four-phonon scattering and with one isotope of each element, but is held at 0.44 W/(m K).", "By the fitted force constants, the lowest optical mode at Γ is 60 cm⁻¹, moving the atoms mostly along a, with 70% of its kinetic energy on Ag and 30% on F (30% on F2); and the lowest mode of the waves that double the cell, at q = (0, 1/2, 0), is 34 cm⁻¹, moving the atoms mostly along a, with 64% of its kinetic energy on Ag and 36% on F (24% on F2 and 12% on F1). Under 40 cm⁻¹ the fit can be off by tens of cm⁻¹, and can hide a weak instability. A mode can be low because its atoms are heavy, so these shares needn't show which atom is held most loosely.", "A separate calculation of its harmonic spectrum, by frozen waves, found no imaginary mode at its own wavevectors.", "The remaining notes are on the crystal's structure and ground state.", "Without a U, the gap in r²SCAN of a compound with moments on an open d shell can be several times too narrow."]}, "run_times": {"this_property": ["Drawing of randomly displaced supercells: 3 s on 4 vCPUs (AMD EPYC).", "r²SCAN single point, 90 runs (spin-polarised): from 15 s (48 atoms, 2×2×2 k-mesh) to 84 s (80 atoms, 12 k-points) on 16 vCPUs (AMD EPYC), summing to 46 min.", "PBEsol+U single point (16 atoms, 36 k-points, spin-polarised): 12 s on 4 vCPUs (AMD EPYC).", "PBEsol+U single point, 2 runs (16 atoms, spin-polarised): 10 s (180 k-points) and 13 s (192 k-points) on 16 vCPUs (AMD EPYC).", "PBEsol+U relaxation (16 atoms, 72 k-points, spin-polarised, 7 steps): 14 s on 16 vCPUs (AMD EPYC).", "PBEsol+U single point with band energies, 3 runs (16 atoms, 180 k-points, spin-polarised): from 12 s (bands at 10 k-points) to 21 s (bands at 166 k-points) on 16 vCPUs (AMD EPYC), summing to 48 s.", "PBEsol+U DFPT permittivity and Born charges with their ground state (16 atoms, 96 k-points, 245-point k-mesh for the density and further k-points of its own for the field's response, spin-polarised): 4.5 min on 16 vCPUs (AMD EPYC).", "phono3py and FourPhonon, phonon Boltzmann transport with three-phonon scattering and randomly sampled four-phonon processes, after a fit of force constants to given forces (16 atoms, 405 three-phonon q-points): 6.7 min on 16 vCPUs (AMD EPYC).", "Together these used 16 vCPU-hours."]}}